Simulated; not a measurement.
{"series": "Guests making the same hops into vacancies of amorphous W₆₄B₂₀N₁₆, in which only the guest changes", "guest": "B", "host": "amorphous W₆₄B₂₀N₁₆", "what": "One B atom on a site of W, hopping into a vacancy of that site's element beside it. A real glass needn't diffuse by vacancies, which can close up, above all when it's warm.", "method": "Plane-wave PAW DFT in our DFT code, in neutral cells at the host's own lattice, with a Gaussian smearing of 0.1 eV and no vibrational terms. r²SCAN relaxed the atoms to about 0.025 eV/Å, and ran climbing-image elastic bands to 0.06, at the one k-point (¼, ¼, ¼) and without the program's default test that a top has only one unstable direction. Its energies are single points with a search for lower electronic states, on a shifted 2×2×2 mesh, with a smooth cutoff centred on 510 eV, and are extrapolated to no smearing. PBEsol and RPBE have the same structures, scaled to the host's volume in that functional, with no relaxation or search of their own, so a very low barrier can come out negative. They start from r²SCAN's state, or for a foreign guest from V to Ni afresh, with a moment on it.", "search": "The learned potential PET-MAD-S 1.6 tried 24 random vacancies, each with up to three of its nearest like atoms. 24 stayed open at both ends of a hop with a barrier, and each took its easiest such hop. r²SCAN ran 12 of them for the host's own atom, and these are among those that it confirmed. So they aren't a fair sample of all its sites, and probably favour that atom over a guest. A guest starts from that atom's band. The potential also relaxed three bowed paths for it, and r²SCAN ran the lowest that went another way, if that was about as low. Other neighbours' hops, and the vacancy's way back round the guest, weren't tried.", "definitions": "The substitution energy is that of exchanging a host atom for the guest, with both elements as reservoirs. It and the binding count from any lower state to which the host relaxed once its atom was put back (host_settled_by_eV). A vacancy's formation energy is against its own element too. The binding is positive where the guest makes the vacancy cheaper to form. The barrier is the path's top over its start. The activation over the host's own atom is the guest's barrier, less that atom's on the same hop and less the binding. An element's reference is its crystal, relaxed in each functional: α-rhombohedral B; body-centred cubic W. A rate is (kT/h) exp(−barrier/kT), with that prefactor assumed, for a guest that is already at the start. It ignores the hop back, and so is no rate of diffusion. Neighbours lie within 0.45 Å of the sum of the two covalent radii. Charges and volumes are Bader's, and are null where the program warned of unstable basins at or beside the guest, and for Be, whose charges proved erratic. Moments are Hirshfeld's, and in a host that is otherwise no magnet a small one on the cell alone may be an artefact. atoms_near lists those within 3.6 Å of the guest, by their x, y and z from it in Å. band is at the one k-point, and gives each image's distance of the guest from its start in Å, and its energy in eV. Of the other bands, an unfinished one was usually stopped as too high, so its top is no saddle, and one to no well ends under 0.05 eV below its top. band's_warnings are the program's own codes. estimated_change_at_a_relaxed_volume_eV comes from the pressures and the bulk modulus, and isn't included in any value.", "lab_check": "This sort of host hasn't been checked. In metallic glasses, changes between guests in the main method's mean activation over the host's own atom missed those in measured activation energies of diffusion by 105% of their size.", "known_errors": "Sites differ, and one guest's barriers in one host scatter by a median 60% of their mean. A missed path leaves a barrier too high. Twice as many bowed paths from another seed moved 48 barriers by a mean of 0.000 eV (0.0% of their mean size). Going from the one k-point to the mesh moved 1309 barriers of voids and vacancies by a mean of 0.05 eV (5% of their mean size), and a 3×3×3 mesh then moved 16 voids' barriers by a mean of 0.02 eV (1% of their mean size). VASP's r²SCAN, on the same structures, differed from 23 barriers by a mean of 0.005 eV (0.5% of their mean size). The test of a top's order left 13 voids' barriers unchanged, 12 of them in metallic glasses. Three more, in trial cells of nitrides, gave no comparison, as the repeat found a lower start. No larger cell was tried.", "the_host": {"cells": "3 periodic cells with no surface, chosen from four or five for a low energy and no strong Bragg peak, though so small a cell can be partly ordered or demixed. Learned potentials quenched them from the melt (NEP89, under 1 GPa, at about 10 and 200 K/ps; PET-MAD-S 1.6 at about 400 K/ps), with springs to keep hot anions from pairing. The learned PET-MAD-S 1.6 annealed each briefly and kept whichever of 630 or more local disturbances, swaps of unlike atoms among them, lowered it, and r²SCAN relaxed it to about zero stress. Such a glass can still settle further, and a deposited film can be more porous, less pure or crystalline.", "atoms_in_a_cell": {"B": 22, "N": 18, "W": 70}, "in_r²SCAN_without_spin": {"density_g_cm3": 16.06, "one_cell's_rough_bulk_modulus_GPa": 290, "states_at_the_Fermi_level_per_eV_and_atom": 0.43, "mean_Bader_charges_e": {"B": -0.95, "N": -1.54, "W": 0.7}}}, "over_the_hops": {"on_W_sites": {"substitution_energy_eV": {"count": 4, "mean": {"r²SCAN": 1.18, "PBEsol": 1.2, "RPBE": 1.11}, "r²SCAN's_range": [0.3, 1.79], "r²SCAN's_standard_error": 0.33, "methods'_agreement_beyond_0.05_eV": {"on_each_member's_sign": {"agree": 4, "disagree": 0}, "on_each_pair's_order": {"agree": 6, "disagree": 0}}}, "binding_to_the_vacancy_eV": {"count": 1, "mean": {"r²SCAN": 0.21, "PBEsol": 0.16, "RPBE": 0.16}, "methods'_agreement_beyond_0.05_eV": {"on_each_member's_sign": {"agree": 1, "disagree": 0}}}, "barrier_eV": {"count": 3, "mean": {"r²SCAN": 0.81, "PBEsol": 0.78, "RPBE": 0.76}, "r²SCAN's_range": [0.46, 1.41], "r²SCAN's_standard_error": 0.3, "methods'_agreement_beyond_0.05_eV": {"on_each_member's_sign": {"agree": 3, "disagree": 0}, "on_each_pair's_order": {"agree": 3, "disagree": 0}}}, "activation_over_the_host's_own_atom_eV": {"count": 1, "mean": {"r²SCAN": 0.02, "PBEsol": 0.17, "RPBE": 0.12}, "methods'_agreement_beyond_0.05_eV": {"on_each_member's_sign": {"agree": 0, "disagree": 0, "too_close_to_tell": 1}}}}}, "hops": [{"hop": 1, "cell": 2, "between_sites_of": "W", "no_binding": "The guest's places with and without the vacancy are 1.5 Å apart, so the difference between two sites might count as binding.", "barrier_eV": {"r²SCAN": 0.46, "PBEsol": 0.46, "RPBE": 0.44}, "end_over_start_eV": {"r²SCAN": -0.6, "PBEsol": -0.35, "RPBE": -0.51}, "substitution_energy_eV": {"r²SCAN": 1.11, "PBEsol": 1.27, "RPBE": 1.08}, "barrier_of_the_host's_own_atom_eV": {"r²SCAN": 1.01, "PBEsol": 0.71, "RPBE": 0.78}, "vacancy's_formation_energy_with_no_guest_eV": {"r²SCAN": 1.49, "PBEsol": 1.82, "RPBE": 1.51}, "log10_of_the_hop's_rate_per_s": {"100 °C": {"r²SCAN": 6.6, "PBEsol": 6.7, "RPBE": 7.0, "spread": 0.4}, "400 °C": {"r²SCAN": 9.7, "PBEsol": 9.7, "RPBE": 9.9, "spread": 0.2}}, "in_r²SCAN": {"with_no_vacancy": {"distance_from_the_site_Å": 1.0, "neighbours": {"B": {"count": 1, "shortest_Å": 1.75, "mean_Å": 1.75}, "N": {"count": 1, "shortest_Å": 1.46, "mean_Å": 1.46}, "W": {"count": 3, "shortest_Å": 2.23, "mean_Å": 2.25}}, "charge_e": 0.36, "volume_Å³": 7.2, "moment_μB": 0.0}, "at_the_start": {"neighbours": {"B": {"count": 2, "shortest_Å": 1.8, "mean_Å": 1.82}, "W": {"count": 4, "shortest_Å": 2.25, "mean_Å": 2.49}}, "charge_e": -0.47, "volume_Å³": 10.5, "moment_μB": 0.0, "atoms_near": "B -1.54 0.08 0.94; B 0.58 1.33 -1.11; W -0.28 2.06 0.86; W 0.39 -0.12 2.40; W -0.99 -2.15 0.57; W 1.98 -1.82 0.84; W 1.26 -0.35 -2.62; N 2.53 -1.07 -1.08; N 0.70 -2.88 -0.40; N -0.89 -0.76 -2.82; W -2.46 1.82 -0.44; B 2.65 0.06 1.74; W -2.34 -1.74 -1.68; B 2.35 1.74 -1.73"}, "at_the_top": {"neighbours": {"B": {"count": 1, "shortest_Å": 1.79, "mean_Å": 1.79}, "W": {"count": 4, "shortest_Å": 2.23, "mean_Å": 2.44}}, "charge_e": -0.42, "volume_Å³": 10.2, "moment_μB": 0.0, "atoms_near": "B -0.15 1.17 -1.35; W -1.18 1.78 0.63; B 1.74 -0.18 1.41; W -0.58 -0.43 2.16; W 1.05 -2.05 0.55; B -2.44 -0.22 0.78; N 1.84 -1.45 -1.35; W 0.48 -0.62 -2.78; B 1.62 1.53 -1.93; W 1.08 2.02 1.85; N -0.27 -3.05 -0.68; W -1.93 -2.68 0.48; W 0.85 3.27 -0.66; N -1.70 -1.06 -2.88; W 3.07 1.71 0.22"}, "moving_most_across_the_top": "the guest", "at_the_end": {"neighbours": {"B": {"count": 2, "shortest_Å": 1.79, "mean_Å": 1.8}, "W": {"count": 4, "shortest_Å": 2.16, "mean_Å": 2.3}}, "charge_e": -0.57, "volume_Å³": 9.7, "moment_μB": 0.0}, "jump_Å": 2.34, "neighbours_left_behind": 4, "other_atoms_that_moved_over_1_Å": [], "band": [[0.0, 0.0], [0.3, 0.22], [1.0, 0.54], [1.6, 0.34], [1.9, 0.18], [2.2, -0.28], [2.3, -0.48]], "other_bands'_tops_eV": ["0.73 (unfinished)"], "moved_with_spin": false, "rise_in_the_cell's_pressure_from_start_to_top_GPa": 0.11, "estimated_change_at_a_relaxed_volume_eV": {"barrier": 0.01}}}, {"hop": 2, "cell": 2, "between_sites_of": "W", "barrier_eV": {"r²SCAN": 1.41, "PBEsol": 1.35, "RPBE": 1.32}, "end_over_start_eV": {"r²SCAN": 0.05, "PBEsol": 0.0, "RPBE": 0.07}, "substitution_energy_eV": {"r²SCAN": 1.52, "PBEsol": 1.43, "RPBE": 1.41}, "binding_to_the_vacancy_eV": {"r²SCAN": 0.21, "PBEsol": 0.16, "RPBE": 0.16}, "activation_over_the_host's_own_atom_eV": {"r²SCAN": 0.02, "PBEsol": 0.17, "RPBE": 0.12}, "barrier_of_the_host's_own_atom_eV": {"r²SCAN": 1.18, "PBEsol": 1.02, "RPBE": 1.04}, "vacancy's_formation_energy_with_no_guest_eV": {"r²SCAN": 1.67, "PBEsol": 1.92, "RPBE": 1.61}, "log10_of_the_hop's_rate_per_s": {"100 °C": {"r²SCAN": -6.1, "PBEsol": -5.3, "RPBE": -4.9, "spread": 1.2}, "400 °C": {"r²SCAN": 2.6, "PBEsol": 3.1, "RPBE": 3.3, "spread": 0.7}}, "host_settled_by_eV": {"r²SCAN": 0.15}, "in_r²SCAN": {"with_no_vacancy": {"distance_from_the_site_Å": 0.8, "neighbours": {"B": {"count": 2, "shortest_Å": 1.82, "mean_Å": 1.84}, "W": {"count": 7, "shortest_Å": 2.32, "mean_Å": 2.47}}, "charge_e": -0.57, "volume_Å³": 8.5, "moment_μB": 0.0}, "at_the_start": {"neighbours": {"B": {"count": 2, "shortest_Å": 1.79, "mean_Å": 1.85}, "W": {"count": 6, "shortest_Å": 2.32, "mean_Å": 2.42}}, "charge_e": -0.55, "volume_Å³": 9.2, "moment_μB": 0.0, "atoms_near": "B -1.76 0.21 0.26; B 0.65 -1.79 0.23; W -0.81 -1.15 1.85; W -1.29 -1.65 -1.03; W 1.08 -0.90 -1.96; W 1.09 1.92 -1.02; W -0.49 1.49 1.88; W -1.13 0.92 -2.14; N 2.40 0.27 -0.99; B 0.07 3.19 0.42; W -2.04 2.51 -0.23; W 3.02 -1.65 -0.28"}, "at_the_top": {"neighbours": {"B": {"count": 1, "shortest_Å": 2.08, "mean_Å": 2.08}, "W": {"count": 5, "shortest_Å": 2.35, "mean_Å": 2.55}}, "charge_e": -0.36, "volume_Å³": 11.2, "moment_μB": 0.0, "atoms_near": "B -0.36 -1.99 -0.48; W -1.63 1.24 1.15; W -0.02 1.68 -1.67; N 1.30 0.04 -1.98; W -1.81 -1.34 1.08; B 0.13 1.22 2.40; W 2.52 0.82 -0.55; W 1.88 -1.86 -1.03; B -2.85 -0.04 -0.45; W 0.84 2.63 0.97; W -0.06 -1.19 -2.77; B -1.07 2.96 -0.29; W -2.31 -1.88 -1.71"}, "moving_most_across_the_top": "the guest", "at_the_end": {"neighbours": {"B": {"count": 1, "shortest_Å": 1.71, "mean_Å": 1.71}, "W": {"count": 4, "shortest_Å": 2.34, "mean_Å": 2.45}}, "charge_e": -0.41, "volume_Å³": 12.1, "moment_μB": 0.0}, "jump_Å": 2.49, "neighbours_left_behind": 6, "other_atoms_that_moved_over_1_Å": [], "band": [[0.0, 0.0], [0.2, 0.14], [0.8, 1.02], [1.4, 1.38], [1.8, 0.91], [2.1, 0.54], [2.4, 0.38], [2.5, 0.27], [2.5, 0.11], [2.5, 0.08], [2.5, 0.1]], "band's_warnings": ["neb_end_point"], "other_bands'_tops_eV": ["1.46"], "moved_with_spin": false, "rise_in_the_cell's_pressure_from_start_to_top_GPa": -0.06, "estimated_change_at_a_relaxed_volume_eV": {"barrier": -0.01}}}, {"hop": 3, "cell": 3, "between_sites_of": "W", "left_the_site": "With no vacancy beside it, the guest slid 1.2 Å off the site.", "no_binding": "The guest's places with and without the vacancy are 1.8 Å apart, so the difference between two sites would count as binding.", "doubts": ["At the start, the guest lies over 1 Å from its place in the hop of the host's own atom."], "barrier_eV": {"r²SCAN": 0.56, "PBEsol": 0.53, "RPBE": 0.52}, "end_over_start_eV": {"r²SCAN": -1.0, "PBEsol": -0.94, "RPBE": -1.02}, "substitution_energy_eV": {"r²SCAN": 0.3, "PBEsol": 0.43, "RPBE": 0.25}, "barrier_of_the_host's_own_atom_eV": {"r²SCAN": 0.77, "PBEsol": 0.74, "RPBE": 0.65}, "vacancy's_formation_energy_with_no_guest_eV": {"r²SCAN": 1.85, "PBEsol": 2.05, "RPBE": 1.83}, "log10_of_the_hop's_rate_per_s": {"100 °C": {"r²SCAN": 5.3, "PBEsol": 5.7, "RPBE": 5.9, "spread": 0.6}, "400 °C": {"r²SCAN": 9.0, "PBEsol": 9.1, "RPBE": 9.3, "spread": 0.3}}, "in_r²SCAN": {"with_no_vacancy": {"distance_from_the_site_Å": 1.2, "neighbours": {"W": {"count": 7, "shortest_Å": 2.29, "mean_Å": 2.47}}, "charge_e": -0.81, "volume_Å³": 11.5, "moment_μB": 0.0}, "at_the_start": {"neighbours": {"B": {"count": 1, "shortest_Å": 1.88, "mean_Å": 1.88}, "N": {"count": 1, "shortest_Å": 1.52, "mean_Å": 1.52}, "W": {"count": 4, "shortest_Å": 2.22, "mean_Å": 2.3}}, "charge_e": 0.2, "volume_Å³": 8.4, "moment_μB": 0.0, "atoms_near": "N 0.51 1.14 -0.87; B 0.43 -1.64 -0.80; W 1.07 -1.31 1.44; W -0.48 -0.18 -2.22; W -1.42 -1.77 0.58; W 1.78 1.29 0.88; N 2.58 -0.45 0.31; N -1.77 2.24 -0.15; W -0.85 2.46 -1.96; N 1.97 0.17 2.64; W 2.02 1.49 -2.29; W -0.51 2.96 1.64; W -3.18 1.02 -1.20; W -1.26 -2.83 -1.82"}, "at_the_top": {"neighbours": {"N": {"count": 1, "shortest_Å": 1.96, "mean_Å": 1.96}, "W": {"count": 5, "shortest_Å": 2.22, "mean_Å": 2.48}}, "charge_e": -0.33, "volume_Å³": 10.8, "moment_μB": 0.0, "atoms_near": "N 0.81 0.83 -1.58; W 2.00 0.94 0.16; W -1.06 -1.99 -0.08; W 1.39 -1.67 0.82; N -1.49 1.94 -0.84; B 0.73 -2.09 -1.47; W -0.21 2.54 0.98; W -0.16 -0.54 -2.80; N 2.79 -0.80 -0.37; N 2.28 -0.15 1.99; W -0.98 -1.48 2.60; W -1.26 1.10 3.01; W -0.58 2.12 -2.65; N 1.37 3.22 -0.23; W -2.89 0.69 -1.89; W -2.82 2.12 0.61"}, "moving_most_across_the_top": "the guest", "at_the_end": {"neighbours": {"B": {"count": 1, "shortest_Å": 1.95, "mean_Å": 1.95}, "W": {"count": 5, "shortest_Å": 2.25, "mean_Å": 2.33}}, "charge_e": -0.78, "volume_Å³": 11.1, "moment_μB": 0.0}, "jump_Å": 3.72, "neighbours_left_behind": 5, "other_atoms_that_moved_over_1_Å": [], "band": [[0.0, 0.0], [0.8, 0.48], [1.6, -0.6], [1.9, -1.12], [2.1, -0.38], [2.8, -0.55], [3.3, -0.57], [3.7, -0.95]], "band's_warnings": ["neb_end_point"], "other_bands'_tops_eV": ["0.48"], "moved_with_spin": false, "rise_in_the_cell's_pressure_from_start_to_top_GPa": -0.29, "estimated_change_at_a_relaxed_volume_eV": {"barrier": -0.03}}}, {"hop": 4, "cell": 3, "between_sites_of": "W", "no_barrier": "The guest hardly rests at its start, as its path rises by under 0.05 eV, on the band or in the single points.", "no_binding": "The pair falls from its start with hardly any barrier, so that is no resting place.", "substitution_energy_eV": {"r²SCAN": 1.79, "PBEsol": 1.66, "RPBE": 1.7}, "barrier_of_the_host's_own_atom_eV": {"r²SCAN": 0.58, "PBEsol": 0.49, "RPBE": 0.55}, "vacancy's_formation_energy_with_no_guest_eV": {"r²SCAN": 2.36, "PBEsol": 2.52, "RPBE": 2.25}, "in_r²SCAN": {"with_no_vacancy": {"distance_from_the_site_Å": 0.3, "neighbours": {"B": {"count": 3, "shortest_Å": 1.79, "mean_Å": 1.89}, "W": {"count": 6, "shortest_Å": 2.36, "mean_Å": 2.61}}, "charge_e": -0.29, "volume_Å³": 8.3, "moment_μB": 0.0}, "at_the_start": {"neighbours": {"B": {"count": 4, "shortest_Å": 1.84, "mean_Å": 1.96}, "W": {"count": 5, "shortest_Å": 2.33, "mean_Å": 2.56}}, "charge_e": -0.26, "volume_Å³": 8.6, "moment_μB": 0.0, "atoms_near": "B -0.24 -1.80 0.29; B 1.50 0.50 0.95; B -0.14 1.04 1.78; B -1.86 0.13 -0.95; W -1.84 -0.54 1.31; W 0.03 -0.42 -2.36; W 1.97 -1.39 -0.34; W 1.75 1.66 -1.27; W 0.66 -1.26 2.54; W -2.06 -2.22 -0.99; B 0.77 -3.00 1.01; B 2.74 -0.66 1.79; W 1.49 2.91 1.14"}}}], "run_times": ["r²SCAN relaxations and elastic bands in our DFT code, for a hop into a vacancy, 4 runs (109 atoms): 33 to 39 s each on one H200.", "searches for lower electronic states, and single points in r²SCAN, PBEsol and RPBE, in our DFT code, 7 runs (109 to 110 atoms): 34 to 102 s each on one H200.", "a search for paths on the learned potential PET-MAD-S 1.6, 4 runs (109 atoms): 686 to 829 s each on 4 vCPUs (AMD EPYC).", "r²SCAN relaxations and elastic bands in our DFT code, for a hop into a vacancy, 4 runs (109 atoms): 49 to 84 s each on one H100.", "searches for lower electronic states, and single points in r²SCAN, PBEsol and RPBE, in our DFT code, 9 runs (109 to 110 atoms): 29 to 90 s each on one H100.", "r²SCAN relaxations in our DFT code, of a guest on the host's site, 4 runs (110 atoms): 222 to 288 s each on 8 vCPUs (AMD EPYC 9755, Intel Xeon 6975P-C).", "r²SCAN relaxation of an element's crystal in our DFT code, 2 runs (1 to 12 atoms): 8 to 9 s each on 8 vCPUs (AMD EPYC).", "PBEsol relaxation of an element's crystal in our DFT code, 2 runs (1 to 12 atoms): 7 s each on 8 vCPUs (AMD EPYC).", "RPBE relaxation of an element's crystal in our DFT code, 2 runs (1 to 12 atoms): 7 to 8 s each on 8 vCPUs (AMD EPYC)."]}